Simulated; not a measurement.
{"formula": "ReB4", "space_group": "P6_3/mmc", "property": "the elastic constants, and the bulk, shear and Young's moduli", "method": {"name": "small strains, starting from the crystal as relaxed in BEEF-vdW", "program": "VASP 6.6.1", "run_in": "BEEF-vdW", "as_run": ["VASP strained the relaxed crystal, in BEEF-vdW."], "by_quantity": ["bulk modulus: BEEF-vdW, Hill's mean"], "in_general": "The cell is strained slightly along each independent direction, its atoms are relaxed, and the elastic constants are read from the stresses, in the ground state's own method and magnetic order. The moduli are Hill's means for a dense polycrystal at 0 K. They say how a perfect crystal gives at first, and nothing of when it yields or breaks. Our DFT code, VASP or ABINIT gives the forces and stresses, and our own scripts fit the constants to them. Outside our DFT code they also relax the atoms, and they correct VASP's stress for its cutoff."}, "notes": ["VASP strained the relaxed crystal, in BEEF-vdW."], "values": {"bulk_modulus_in_GPa": 307, "shear_modulus_in_GPa": 221, "Young's_modulus_in_GPa": 534}, "structure": {"cell": {"a": 2.935, "c": 10.841}, "sites": [["Re", "2c", "1/3", "2/3", 0.25], ["B", "4f", "1/3", "2/3", 0.0421], ["B", "4f", "1/3", "2/3", 0.615]], "relaxed_in": "BEEF-vdW", "starting_structure": "a guess, made by putting its elements into the structure of WB4 from the Open Quantum Materials Database"}, "notes_on_the_results": {"notes": ["Elastic constants in GPa (atoms relaxed under strains of about 2%, x along a and y in the plane of a and b): C₁₁ = 566, C₁₂ = 123, C₁₃ = 118, C₃₃ = 996, C₄₄ = 170.", "A polycrystal, by Hill's mean: bulk modulus 307 GPa, shear modulus 221 GPa, Young's modulus 534 GPa, Poisson's ratio 0.21."]}, "run_times": {"this_calculation": ["The learned potential PET-OMat, finite-difference Hessian to precondition DFT's relaxation, 4 runs (10 atoms): 7 to 9 s each on 4 vCPUs (AMD EPYC), summing to 32 s.", "VASP, BEEF-vdW relaxation in a fixed cell for the elastic constants, 4 runs (10 atoms, 2,400 k-points): from 4.5 min (3 steps) to 16 min (4 steps) on 16 vCPUs (AMD EPYC), summing to 41 min.", "Together these used 11 vCPU-hours."]}}